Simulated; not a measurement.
{"film": "Ru", "face": "Ru(0001)", "precursor": "Ru(MeCp)2", "co_reactants": ["O3"], "abbreviations": {"MeCpH": "1-methylcyclopentadiene, C6H8", "MeCp": "methylcyclopentadienyl, C6H7"}, "about": "A calculated cycle of thermal atomic layer deposition (ALD), in growth on one face of the film itself, so it says nothing of nucleation on another material. Its values are calculated, and use a measurement only where they say so. The precursor and the process may never have been tried, and volatility wasn't calculated. * marks an adsorbed species, (g) a gas and (s) a solid. Formulas show which atoms are joined, and no multiple bonds.", "caveat": "In rev-vdW-DF2's tests of this slab with Cl, CO and an adatom, a finer k-mesh than the energies' moved an energy of adsorption by up to 0.01 eV (0.5%), a wider cell (where the site was the same) by 0.01 eV (0.6%), and more held layers by 0.07 eV (3.3%), where the percentages are of those energies' mean size.", "series": ["Thermal ALD on Ru(0001) with O3, in which the metal's precursor changes", "Thermal ALD on Ru(0001) from Ru(MeCp)2, in which the co-reactant changes", "Thermal ALD from Ru(MeCp)2 and O3, in which the film or its face changes"], "conditions": "Ru(MeCp)2 at 10 Pa for 2 s, then O3 at 100 Pa for 10 s, each followed by 5 s in vacuum.", "method": {"slab": "The slab was cut from the crystal at rev-vdW-DF2's lattice (a = 2.711, c = 4.276 Å), and is 6.4 Å thick, with its lowest 50% of atoms held.", "dft": "Plane-wave PAW DFT in our DFT code. Each adsorbed fragment and each step was calculated alone on a slab about 11 to 14 Å wide. Learned potentials proposed poses and paths, and rev-vdW-DF2 gave the structures and the adsorbates' harmonic vibrations. r²SCAN+rVV10, optB88-vdW and RPBE are single points on those. optB88-vdW is close kin to rev-vdW-DF2, so their agreement shows little. RPBE has no dispersion, and can leave a molecule unbound on those structures, which acts as a false barrier to its landing, so its kinetics means little for bulky precursors.", "network": "The steps were listed by rule: the loss of each ligand, the scissions of small fragments, chosen transfers of H and of ligands, and the ways to volatile products. A step outside that list may be faster. A metal complex or silane that any of our cycles doses is taken only in the pose in which it lands, even where a step makes it on the face. Some have a form that is lower by 0.2 to about 2 eV, so such a step can be far too slow. A larger ligand breaks down only by the one or two routes that a rough search with the learned potential PET-MAD found easiest, and takes H in one order. That choice matters: for one Ru precursor, adding other cycles' carbon fragments cut the growth 7 to 600 times, and the precursor's own deposition thousands of times.", "rates": "Harmonic transition-state theory, on the adsorbates' own modes less a saddle's lowest, with those under 50 cm⁻¹ raised to that, and ideal gases with their full entropy. There's no tunnelling, and equivalent paths count once. Diffusion and a molecule's landing in its adsorbed state are assumed to have no barrier. An atom joins or leaves a solid, with no barrier, as a bare adatom. On a flat face a lone one usually lies well above the solid, so the last ligand may leave more easily at a real step or island. A metal atom can also do so with one of the face's O, as at a kink, and in a further run with one halogen. Either can give etching, which may or may not be real. Where DFT's layers of a compound film's own elements, or of Al or Zn, gather into islands, atoms also pass straight between those and the solids, which can speed etching as well as growth, though a step's values are a lone adatom's. Other atoms first have to leave theirs.", "simulation": "Our own mean-field rate equations, with 15 sites a nm² and nothing fitted to measurements, ran from the clean face for up to 100 cycles. Residues can go on building up for thousands, so even a growth that isn't marked as still changing may later fall, or stop. By-products never return, one with a metal, Si or B but no C or H leaves no faster than its vapour pressure in that functional allows (where it isn't also a reactant, and the calculated solids and 100 Pa of O2 can make it up; RPBE's is often many powers of ten above the others', and can give false etching), and the face keeps its structure. In a cycle, residues stay on top and block the face, and a solid that their chemical potentials favour is only noted. The precursor was also run by itself, on the steps that all its cycles on this face share, and once more with its metal's carbides, nitrides, oxides and phosphides free to grow and one atomic layer of the film within reach. Any carbon of its own can also become graphite, with no barrier, in a third such run, and in no other. In those three its own O, and its N except on a nitride, are crowded as its other fragments are. No other solid has a surface of its own, so the model can miss the growth of an oxide that ends a real window. The cycles ended sooner only where they repeated exactly, or were very slow to integrate. Any others are marked as still changing if their deposit varied by over 5% plus 0.005 atoms a nm² in the last 30, unless they swing. A swing's mean can depend on the time steps. Bare foreign adatoms that are under 1e-20 a site name no solid, unless the face also holds islands of them, or bare carbon chains.", "crowding": "A fragment's binding weakens as in DFT's layers of it, or of one with the same two or more atoms other than H, and steeply beyond the densest, which a small cell can make too sharp for a large ligand. Any other, and NH3, is raised by the layer's spreading pressure times its van der Waals footprint, and if it's volatile by at most its binding. Any attraction in DFT's layers is left out, unless single atoms gather into islands. A gas with a calculated vapour pressure counts as volatile above 1e-4 Pa, a sharp switch that can itself start or stop the growth. Only this cycle's own layers lend their curves, so another cycle on this face may crowd the same fragment differently. A molecule that may lie on top of the layer takes almost no room, so one that evaporates slowly can pile up past a layer. A metal complex's saddle is raised as its reactants are, and any other by the mean of its two sides. There are no hydrogen bonds between unlike species, so NH3 and H2O are hindered too much. In 5678 of our rev-vdW-DF2 calculations of a fragment or a saddle in a layer of another, made after this rule was chosen, the mean rise was 0.52 eV, and 0.80 eV by this rule, whose mean error was 0.50 eV (77% of the rises' mean size). 40% of those layers were of O, CO, Cl or F, and 75% on pure metals. A full layer can jam, since a step's products need their whole size in it, which can give a false lack of growth. Growth can be very sensitive to those sizes: making one residue 7% smaller cut one cycle's a hundredfold, and giving fragments that differ only in H their own sizes, in place of one, moved some onsets by over 200 K, in several functionals alike. The model also assumes that H crowds only H, that bare metal atoms crowd only each other, that a co-reactant's own O, N, halogen, Si, B, Al or Zn species crowd only each other (but for O beside a halide or oxide precursor), and that all the rest crowd each other. In DFT's layers those groups do crowd each other. The assumption stands in for a real layer's defects and for reactions on top of it, so the groups' amounts can add up to more than a real face holds. One further run has a single group. Where a layer was calculated in two cells, and its lone fragment binds more strongly in the wider one than in the narrower, that gain is left out, as is any smaller repulsion."}, "checks_against_measurements": ["This model missed our pass mark against published processes (70% of each outcome right, and temperatures within 50 K, better than guessing their median and 75% in order). So did an earlier version, whose cases guided its changes. It ran at its own doses, on flat faces, and is fitted to no case, but wasn't built blind to any. Growth counted, self-limited or not, at any temperature that the paper tried, unless one foreign solid stayed favoured. The figures are rev-vdW-DF2's. Its new cases are too few for a pass. Of 6 processes that grew the metal, it grew it in 3, but all of those are just old cases with one more dose. In 6 that grew an oxide or a nitride, it grew no metal, but nothing else either. For 7 precursors, its temperatures of decomposition were a mean 219 K from the published ones (42% of the absolute temperature; +162 K with its sign), or 120 K (23%; +40 K) if their carbon can become graphite, against 85 K for guessing their median. Many of the published ones are only upper bounds, and one is disputed. On the old cases, which are no test of the changes, it grew the metal in 19 of the 24 that did (RPBE in 4, and rev-vdW-DF2 in 2 if every adsorbate crowds every other), and wrongly in 3 of the 11 that didn't. It was off by 78 K (16%; +58 K) in 18 lowest reported temperatures of growth, against 47 K for guessing, and by 267 K (50%; +255 K) in 8 of decomposition, or 126 K (24%; +37 K) with graphite, against 86 K. Temperatures outside 50 to 650 °C count as those ends, and without graphite 9 of the 15 precursors didn't decompose below 650 °C. Most of the processes that grew the metal burn the ligands of Ru, Rh or Ir, and none confirms the model's growth from a chloride, or of a silicide or an aluminide.", "Against the tabulated enthalpies of 26 whole reactions of 12 precursors (halides, carbonyls and RuO₄), for each molecule of precursor, the mean absolute error was 1.57 eV (47% of the mean size) in rev-vdW-DF2, 1.59 (47%) in r²SCAN+rVV10, 1.94 (57%) in optB88-vdW and 1.76 (52%) in RPBE. Every one was too far uphill in every method, so the methods' spread doesn't show this error. VASP repeated three of them in all but RPBE, and was a further 0.05 to 0.36 eV uphill (2% to 13% of the error). In rev-vdW-DF2, 93 differences between them of over 0.3 eV (5.1 on average) were 15% off, and 95% had the right sign. So rev-vdW-DF2 missed our pass mark (0.5 eV and 15%). For 3 that burn two precursors' ligands, the mean absolute error was 5.53 eV (8.9% of the mean size) in rev-vdW-DF2, 4.46 (7.1%) in r²SCAN+rVV10, 5.67 (9.1%) in optB88-vdW and 4.88 (7.8%) in RPBE. So rev-vdW-DF2 missed our pass mark (the same).", "Against 15 barriers of small molecules on Ru, Rh, Ir and NiAl, derived from measurements (three are those of functionals that match molecular beams, one of them RPBE), the mean absolute error was 0.41 eV (46% of the mean size) in rev-vdW-DF2, 0.50 (55%) in r²SCAN+rVV10, 0.35 (39%) in optB88-vdW and 0.16 (18%) in RPBE. On average rev-vdW-DF2 put the 7 from the gas 0.56 eV (77%) too low, the 5 splittings on the surface 0.29 eV (31%) too low and the 3 recombinations 0.28 eV (22%) too high. In rev-vdW-DF2, 29 differences between them of over 0.2 eV (0.87 on average) were 58% off, and 86% had the right sign. So rev-vdW-DF2 missed our pass mark (0.2 eV and 25%, with differences under 50% off and 85% right in sign). RPBE met it. Trends between faces are barely tested. No measured case had a halogen, a precursor or a large ligand, or was on Mo or a silicide.", "Against 9 binding energies of H, O and small molecules on Ru, Rh and Ir, derived from measurements, the mean absolute error was 0.33 eV (29% of the mean size) in rev-vdW-DF2, 0.49 (43%) in r²SCAN+rVV10, 0.33 (29%) in optB88-vdW and 0.29 (25%) in RPBE. In rev-vdW-DF2, all of them were too strong. RPBE's error is mostly that of NH₃ and two alkanes, which it binds too weakly or not at all. In rev-vdW-DF2, 7 differences between them of over 0.2 eV (0.61 on average) were 25% off, and 100% had the right sign. So rev-vdW-DF2 missed our pass mark (0.2 eV and 25%, with differences under 50% off and 85% right in sign). Trends between faces are barely tested. No measured case had a halogen, a precursor or a large ligand, or was on Mo or a compound."], "this_network": {"fragments": 85, "steps": {"with a saddle": 138, "with no saddle on their lowest proposed path": 4, "with an estimated top": 4, "dropped, since a fragment of theirs falls apart by itself": 1}, "layers": 11}, "how_steps_are_given": "Each functional's list is the reaction energy and the barrier (electronic, in eV), and log10 of the rate constant per second at 200, 300 and 400 °C. All are for the bare face, and count from reactants that lie apart, so crowding changes them. A rate is the constant times each reactant's coverage, and a landing's is for one site at its dose's pressure. The bonds and the prefactor are rev-vdW-DF2's, and the prefactor goes with the electronic barrier at 300 °C. The lists of fastest steps rank only scissions, chosen transfers and desorption, and not additions or most other reverse steps, which may be faster.", "cycle": {"simulation": "rev-vdW-DF2's at 350 °C", "outcome": "self-limited growth", "its last cycle's balance for each Ru atom, to two figures, without traces but with side reactions, which an endless supply of gas can make huge": "Ru(MeCp)2(g) + 9e+06 O3(g) → Ru(s) + 11 CO2(g) + 0.64 CO(g) + 6.6 H2(g) + 1.4e+07 O2(g) + 0.41 H2O(g)", "route": "One closed route along that cycle's net flows, for one unit of Ru. Others run beside it, so its net reaction needn't be the balance.", "net": {"reaction": "Ru(MeCp)2(g) + 24 O3(g) → Ru(s) + 12 CO2(g) + 7 H2(g) + 24 O2(g)", "electronic energy, and free energy at 200, 300 and 400 °C with each gas at 1 bar, in eV": {"rev-vdW-DF2": [-78.78, -91.27, -93.72, -96.13], "r²SCAN+rVV10": [-89.48, -101.97, -104.41, -106.82], "optB88-vdW": [-80.39, -92.88, -95.32, -97.73], "RPBE": [-82.27, -94.76, -97.21, -99.62]}, "agreement": "The functionals agree on the sign at 300 °C, where they differ by up to 10.69 eV, or 11% of its mean size.", "by_other_methods": {"about": "Enthalpy at 298 K, partly from measurement. The gases and the solid's free atoms are in each method, in Gaussians, with rev-vdW-DF2's vibrations. The atoms condense by their elements' measured enthalpies of sublimation (CRC Handbook, 2000), and a compound forms from its elements in rev-vdW-DF2. It has no spin–orbit coupling, whose lowering of a heavy atom would put deposition further downhill. No rate or simulation uses it. Against the tabulated enthalpies of 12 reductions of gaseous halides and oxides by H₂, the mean absolute error was 0.46 eV (20% of the mean size) in ωB97M-V, 0.55 (23%) in ωB97M(2) and 0.35 (15%) in CCSD(T). So ωB97M-V missed our pass mark (0.5 eV and 15%). On the 26 reactions by which the slabs' methods were checked, the mean absolute error was 0.72 eV (21% of the mean size) in ωB97M-V, 0.85 (25%) in ωB97M(2) and 0.32 (9.4%) in CCSD(T). On the 3 that burn ligands, the mean absolute error was 1.68 eV (2.7% of the mean size) in ωB97M-V, 1.68 (2.7%) in ωB97M(2) and 0.32 (2.1%) in CCSD(T) (on the 1 that gave a value). No scored case had Rh or Ir.", "enthalpy_at_25_°C_eV": {"CCSD(T)": -87.52, "ωB97M-V": -94.91, "ωB97M(2)": -93.69}}}, "doses": [{"dose": "Ru(MeCp)2", "sum": "Ru(MeCp)2(g) + 8 O* → Ru(s) + 2 CCHCHC* + 4 CO2(g) + 5 H2(g)", "steps": [{"step": "Ru(MeCp)2(g) → Ru(MeCp)2*", "rev-vdW-DF2": [-1.3, 0.0, 3.7, 3.7, 3.6], "r²SCAN+rVV10": [-1.64, 0.0, 3.7, 3.7, 3.6], "optB88-vdW": [-1.27, 0.0, 3.7, 3.7, 3.6], "RPBE": [0.49, 0.49, -5.9, -4.9, -4.1]}, {"step": "Ru(MeCp)2* → Ru(cyclo[C(CH2)CHCHCHCH])(MeCp)* + H*", "rev-vdW-DF2": [-1.96, 0.43, 9.8, 10.5, 10.9], "r²SCAN+rVV10": [-2.13, 0.41, 10.1, 10.7, 11.1], "optB88-vdW": [-1.8, 0.55, 8.6, 9.5, 10.1], "RPBE": [-0.96, 0.7, 7.0, 8.1, 8.9], "bonds_at_the_saddle": "C–H 1.44 Å", "log10_prefactor": 14.3}, {"step": "Ru(cyclo[C(CH2)CHCHCHCH])(MeCp)* → Ru(MeCp)* + cyclo[C(CH2)CHCHCHCH]*", "rev-vdW-DF2": [0.05, 12.6, 12.7, 12.8], "r²SCAN+rVV10": [-0.92, 0.05, 12.6, 12.7, 12.8], "optB88-vdW": [-0.96, 0.0, 13.0, 13.1, 13.1], "RPBE": [-1.08, 0.11, 12.0, 12.2, 12.4], "bonds_at_the_saddle": "Ru–C 2.47 Å", "log10_prefactor": 13.2}, {"step": "Ru(MeCp)* → Ru(cyclo[C(CH2)CHCHCHCH])* + H*", "rev-vdW-DF2": [-0.07, 0.76, 5.6, 6.7, 7.6], "r²SCAN+rVV10": [-0.21, 0.75, 5.7, 6.8, 7.6], "optB88-vdW": [0.14, 0.87, 4.4, 5.8, 6.7], "RPBE": [0.47, 1.12, 1.8, 3.6, 4.9], "bonds_at_the_saddle": "C–H 1.58 Å", "log10_prefactor": 13.4}, {"step": "Ru(cyclo[C(CH2)CHCHCHCH])* → Ru* + cyclo[C(CH2)CHCHCHCH]*", "note": "Its top is the highest of several saddles.", "rev-vdW-DF2": [-0.51, 0.46, 8.4, 9.2, 9.7], "r²SCAN+rVV10": [-0.44, 0.58, 7.1, 8.1, 8.8], "optB88-vdW": [-0.52, 0.46, 8.4, 9.2, 9.7], "RPBE": [-0.16, 0.91, 3.7, 5.3, 6.4], "bonds_at_the_saddle": "Ru–C 2.29 Å", "log10_prefactor": 13.3}, {"step": "cyclo[C(CH2)CHCHCHCH]* → cyclo[C(CH)CHCHCHCH]* + H*", "times": "2", "rev-vdW-DF2": [0.16, 0.71, 6.9, 7.9, 8.7], "r²SCAN+rVV10": [0.09, 0.68, 7.2, 8.3, 9.0], "optB88-vdW": [0.31, 0.84, 5.5, 6.8, 7.7], "RPBE": [0.31, 0.84, 5.5, 6.8, 7.7], "bonds_at_the_saddle": "C–H 1.62 Å", "log10_prefactor": 14.2}, {"step": "cyclo[C(CH)CHCHCHCH]* → cyclo[C(C)CHCHCHCH]* + H*", "times": "2", "rev-vdW-DF2": [-0.27, 0.37, 10.2, 10.8, 11.1], "r²SCAN+rVV10": [-0.32, 0.36, 10.3, 10.8, 11.2], "optB88-vdW": [-0.22, 0.42, 9.7, 10.3, 10.8], "RPBE": [-0.23, 0.4, 9.9, 10.5, 10.9], "bonds_at_the_saddle": "C–H 1.60 Å", "log10_prefactor": 14.0}, {"step": "cyclo[C(C)CHCHCHCH]* → cyclo[C(C)CCHCHCH]* + H*", "times": "2", "rev-vdW-DF2": [0.26, 0.84, 5.8, 7.1, 8.0], "r²SCAN+rVV10": [0.22, 0.84, 5.8, 7.1, 8.1], "optB88-vdW": [0.33, 0.91, 5.1, 6.5, 7.5], "RPBE": [0.34, 0.91, 5.0, 6.5, 7.5], "bonds_at_the_saddle": "C–H 1.65 Å", "log10_prefactor": 14.5}, {"step": "cyclo[C(C)CCHCHCH]* → CCHCHCHCC*", "times": "2", "rev-vdW-DF2": [-0.43, 0.79, 5.7, 7.2, 8.3], "r²SCAN+rVV10": [-0.51, 0.86, 5.1, 6.7, 7.8], "optB88-vdW": [-0.42, 0.69, 6.8, 8.1, 9.0], "RPBE": [-0.47, 0.46, 9.3, 10.2, 10.8], "bonds_at_the_saddle": "C–C 1.97 Å", "log10_prefactor": 14.2}, {"step": "CCHCHCHCC* → CCHCHCHC* + C*", "times": "2", "rev-vdW-DF2": [-0.71, 0.91, 3.8, 5.5, 6.6], "r²SCAN+rVV10": [-0.85, 1.0, 2.9, 4.7, 6.0], "optB88-vdW": [-0.72, 0.81, 4.9, 6.4, 7.4], "RPBE": [-0.7, 0.65, 6.6, 7.8, 8.6], "bonds_at_the_saddle": "C–C 2.04 Å", "log10_prefactor": 13.5}, {"step": "CCHCHCHC* → CCHCCHC* + H*", "times": "2", "rev-vdW-DF2": [0.57, 1.16, 2.6, 4.5, 5.8], "r²SCAN+rVV10": [0.56, 1.18, 2.4, 4.2, 5.6], "optB88-vdW": [0.7, 1.29, 1.2, 3.3, 4.8], "RPBE": [0.69, 1.28, 1.4, 3.4, 4.9], "bonds_at_the_saddle": "C–H 1.55 Å", "log10_prefactor": 14.6}, {"step": "CCHCCHC* → CCHC* + CHC*", "times": "2", "rev-vdW-DF2": [0.12, 1.18, 1.5, 3.7, 5.2], "r²SCAN+rVV10": [0.03, 1.19, 1.4, 3.6, 5.1], "optB88-vdW": [0.18, 1.19, 1.4, 3.5, 5.0], "RPBE": [0.13, 1.2, 1.3, 3.5, 5.0], "bonds_at_the_saddle": "C–C 2.12 Å", "log10_prefactor": 14.0}, {"step": "CHC* → CH* + C*", "times": "2", "rev-vdW-DF2": [-0.3, 1.04, 2.1, 3.9, 5.3], "r²SCAN+rVV10": [-0.41, 1.07, 1.8, 3.7, 5.1], "optB88-vdW": [-0.32, 1.03, 2.2, 4.0, 5.4], "RPBE": [-0.26, 1.05, 2.0, 3.9, 5.2], "bonds_at_the_saddle": "C–C 2.12 Å", "log10_prefactor": 13.1}, {"step": "CH* → C* + H*", "times": "2", "rev-vdW-DF2": [0.05, 0.84, 5.2, 6.6, 7.6], "r²SCAN+rVV10": [-0.04, 0.82, 5.4, 6.8, 7.8], "optB88-vdW": [0.11, 0.9, 4.6, 6.1, 7.2], "RPBE": [0.12, 0.9, 4.7, 6.2, 7.2], "bonds_at_the_saddle": "C–H 1.62 Å", "log10_prefactor": 14.1}, {"step": "CCHC* + H* → CHCHC*", "times": "2", "rev-vdW-DF2": [-0.09, 0.56, 7.3, 8.3, 9.1], "r²SCAN+rVV10": [-0.06, 0.6, 6.9, 8.0, 8.8], "optB88-vdW": [-0.17, 0.56, 7.3, 8.4, 9.1], "RPBE": [-0.14, 0.56, 7.3, 8.4, 9.1], "bonds_at_the_saddle": "C–H 1.67 Å", "log10_prefactor": 13.3}, {"step": "CHCHC* + C* → CCHCHC*", "times": "2", "rev-vdW-DF2": [-0.28, 1.02, 2.0, 3.9, 5.3], "r²SCAN+rVV10": [-0.14, 1.16, 0.5, 2.7, 4.2], "optB88-vdW": [-0.3, 1.04, 1.8, 3.8, 5.1], "RPBE": [-0.34, 1.01, 2.1, 4.0, 5.4], "bonds_at_the_saddle": "C–C 2.00 Å", "log10_prefactor": 12.9}, {"step": "C* + O* → CO*", "times": "4", "rev-vdW-DF2": [0.25, 2.28, -10.4, -6.1, -3.2], "r²SCAN+rVV10": [0.44, 2.51, -12.7, -8.1, -4.8], "optB88-vdW": [0.18, 2.3, -10.6, -6.3, -3.3], "RPBE": [-0.21, 2.21, -9.6, -5.5, -2.6], "bonds_at_the_saddle": "C–O 1.77 Å", "log10_prefactor": 13.9}, {"step": "CO* + O* → CO2*", "times": "4", "rev-vdW-DF2": [1.39, 1.67, -4.9, -1.8, 0.4], "r²SCAN+rVV10": [1.45, 1.85, -6.7, -3.3, -0.9], "optB88-vdW": [1.46, 1.68, -5.0, -1.9, 0.3], "RPBE": [1.5, 1.68, -4.9, -1.8, 0.3], "bonds_at_the_saddle": "O–C 1.69 Å", "log10_prefactor": 12.9}, {"step": "CO2* → CO2(g)", "times": "4", "rev-vdW-DF2": [0.5, 0.5, 10.9, 11.8, 12.4], "r²SCAN+rVV10": [0.74, 0.74, 8.3, 9.7, 10.6], "optB88-vdW": [0.45, 0.45, 11.4, 12.2, 12.8], "RPBE": [-0.37, 0.0, 13.0, 13.1, 13.1], "log10_prefactor": 16.2}, {"step": "2 H* → H2*, with no saddle by assumption", "times": "5", "note": "Many starts of H2* fell apart as they relaxed on the learned potential PET-MAD, so the simulation lets it split and rejoin with no saddle, beside any path that has one. DFT didn't test that.", "reaction_energy_eV": {"rev-vdW-DF2": 0.71, "r²SCAN+rVV10": 0.77, "optB88-vdW": 0.67, "RPBE": 0.66}}, {"step": "H2* → H2(g)", "times": "5", "rev-vdW-DF2": [0.52, 0.52, 9.1, 9.9, 10.5], "r²SCAN+rVV10": [0.69, 0.69, 7.3, 8.5, 9.3], "optB88-vdW": [0.44, 0.44, 9.9, 10.6, 11.1], "RPBE": [0.28, 0.28, 11.6, 12.0, 12.3], "log10_prefactor": 14.5}, {"step": "Ru* → Ru(s)", "reaction_energy_eV": {"rev-vdW-DF2": -1.34, "r²SCAN+rVV10": -1.37, "optB88-vdW": -1.26, "RPBE": -1.24}}]}, {"dose": "O3", "sum": "2 CCHCHC* + 24 O3(g) → 8 CO2(g) + 2 H2(g) + 24 O2(g) + 8 O*", "steps": [{"step": "CCHCHC* → CHCHC* + C*", "times": "2", "rev-vdW-DF2": [0.28, 1.3, -0.4, 1.9, 3.6], "r²SCAN+rVV10": [0.14, 1.3, -0.4, 2.0, 3.6], "optB88-vdW": [0.3, 1.33, -0.7, 1.7, 3.4], "RPBE": [0.34, 1.35, -1.0, 1.5, 3.2], "bonds_at_the_saddle": "C–C 2.00 Å", "log10_prefactor": 13.4}, {"step": "O3(g) → O2* + O*", "times": "24", "note": "No minimum was found for O3*, whose pieces stand for it.", "rev-vdW-DF2": [-5.37, 0.0, 5.1, 5.0, 5.0], "r²SCAN+rVV10": [-5.83, 0.0, 5.1, 5.0, 5.0], "optB88-vdW": [-5.46, 0.0, 5.1, 5.0, 5.0], "RPBE": [-4.38, 0.0, 5.1, 5.0, 5.0]}, {"step": "CHCHC* → CCHC* + H*", "times": "2", "rev-vdW-DF2": [0.09, 0.65, 7.6, 8.6, 9.3], "r²SCAN+rVV10": [0.06, 0.66, 7.5, 8.5, 9.2], "optB88-vdW": [0.17, 0.73, 6.7, 7.9, 8.7], "RPBE": [0.14, 0.7, 7.0, 8.1, 8.9], "bonds_at_the_saddle": "C–H 1.67 Å", "log10_prefactor": 14.3}, {"step": "CCHC* → CHC* + C*", "times": "2", "rev-vdW-DF2": [-0.33, 0.91, 4.3, 5.9, 7.1], "r²SCAN+rVV10": [-0.47, 0.86, 4.7, 6.3, 7.4], "optB88-vdW": [-0.3, 0.95, 3.9, 5.6, 6.8], "RPBE": [-0.27, 0.96, 3.7, 5.5, 6.7], "bonds_at_the_saddle": "C–C 1.90 Å", "log10_prefactor": 13.9}, {"step": "CHC* + O* → CHCO*", "times": "2", "rev-vdW-DF2": [0.84, 2.14, -9.6, -5.6, -2.8], "r²SCAN+rVV10": [0.98, 2.37, -12.0, -7.6, -4.5], "optB88-vdW": [0.85, 2.1, -9.2, -5.3, -2.5], "RPBE": [0.65, 2.05, -8.7, -4.9, -2.2], "bonds_at_the_saddle": "C–O 1.81 Å", "log10_prefactor": 13.2}, {"step": "CHCO* → CO* + CH*", "times": "2", "rev-vdW-DF2": [-0.89, 0.36, 10.0, 10.6, 11.1], "r²SCAN+rVV10": [-0.95, 0.43, 9.3, 10.1, 10.6], "optB88-vdW": [-0.99, 0.34, 10.2, 10.8, 11.3], "RPBE": [-1.11, 0.26, 11.1, 11.5, 11.9], "bonds_at_the_saddle": "C–C 1.74 Å", "log10_prefactor": 13.8}, {"step": "O2* → O2(g)", "times": "24", "rev-vdW-DF2": [1.0, 1.0, 5.8, 7.5, 8.7], "r²SCAN+rVV10": [0.82, 0.82, 7.7, 9.1, 10.1], "optB88-vdW": [1.02, 1.02, 5.5, 7.3, 8.5], "RPBE": [0.36, 0.36, 12.6, 13.1, 13.1], "log10_prefactor": 16.3}, {"step": "CH* → C* + H*", "times": "2", "values": "as above"}, {"step": "C* + O* → CO*", "times": "6", "values": "as above"}, {"step": "CO* + O* → CO2*", "times": "8", "values": "as above"}, {"step": "CO2* → CO2(g)", "times": "8", "values": "as above"}, {"step": "2 H* → H2*, with no saddle by assumption", "times": "2", "values": "as above"}, {"step": "H2* → H2(g)", "times": "2", "values": "as above"}]}]}, "competing_reactions": {"fastest_steps_of_each_reactant_and_ligand": {"Ru(MeCp)2*": [{"step": "Ru(MeCp)2* → Ru(cyclo[C(CH2)CHCHCHCH])(MeCp)* + H*", "values": "as above"}, {"step": "Ru(MeCp)2* → Ru(MeCp)2(g)", "rev-vdW-DF2": [1.3, 1.3, 3.5, 5.9, 7.5], "r²SCAN+rVV10": [1.64, 1.64, -0.1, 2.9, 5.0], "optB88-vdW": [1.27, 1.27, 3.9, 6.2, 7.8], "RPBE": [-0.49, 0.0, 13.0, 13.1, 13.1], "log10_prefactor": 17.3}, {"step": "Ru(MeCp)2* + O* → Ru(MeCp)* + cyclo[C(CH3)(O)CHCHCHCH]*", "note": "Its top isn't a converged saddle, but is held where a learned potential's was.", "rev-vdW-DF2": [-0.83, 2.6, 4.4, 5.7], "r²SCAN+rVV10": [-0.84, 1.05, 1.3, 3.4, 4.8], "optB88-vdW": [-0.84, 0.74, 4.6, 6.1, 7.1], "RPBE": [-0.42, 0.53, 6.9, 8.0, 8.7], "log10_prefactor": 12.6}], "(MeCp)*": [{"step": "(MeCp)* → cyclo[C(CH2)CHCHCHCH]* + H*", "rev-vdW-DF2": [-0.59, 0.21, 11.7, 11.9, 12.0], "r²SCAN+rVV10": [-0.67, 0.18, 12.0, 12.1, 12.3], "optB88-vdW": [-0.52, 0.29, 10.8, 11.1, 11.4], "RPBE": [-0.42, 0.35, 10.2, 10.7, 11.0], "bonds_at_the_saddle": "C–H 1.46 Å", "log10_prefactor": 13.7}, {"step": "(MeCp)* + O* → cyclo[C(CH2)CHCHCHCH]* + OH*", "rev-vdW-DF2": [0.14, 1.25, 0.6, 2.7, 4.2], "r²SCAN+rVV10": [0.14, 1.34, -0.4, 1.9, 3.5], "optB88-vdW": [0.17, 1.32, -0.1, 2.1, 3.7], "RPBE": [0.25, 1.36, -0.6, 1.7, 3.3], "bonds_at_the_saddle": "C–H 1.38 Å, H–O 1.35 Å", "log10_prefactor": 13.7}]}, "the_precursor_alone": {"about": "One dose and purge of the precursor on the clean face at 400 °C, in rev-vdW-DF2's simulation.", "gases_given_off_less_taken_up_per_nm2": {"H2(g)": 5.3, "Ru(MeCp)2(g)": -1.5}, "left_on_each_nm2": {"CCHCHCHC*": 2.9, "CCHCHC*": 0.69, "CCHC*": 0.17}, "one_of_its_routes": "Ru(MeCp)2(g) → Ru(s) + 2 CCHCHCHC* + 1/2 CCHCHC* + 7/2 H2(g)", "steps": [{"step": "Ru(MeCp)2(g) → Ru(MeCp)2*", "values": "as above"}, {"step": "Ru(MeCp)2* → Ru(cyclo[C(CH2)CHCHCHCH])(MeCp)* + H*", "values": "as above"}, {"step": "Ru(cyclo[C(CH2)CHCHCHCH])(MeCp)* → Ru(MeCp)* + cyclo[C(CH2)CHCHCHCH]*", "values": "as above"}, {"step": "Ru(MeCp)* → Ru(cyclo[C(CH2)CHCHCHCH])* + H*", "values": "as above"}, {"step": "Ru(cyclo[C(CH2)CHCHCHCH])* → Ru* + cyclo[C(CH2)CHCHCHCH]*", "values": "as above"}, {"step": "cyclo[C(CH2)CHCHCHCH]* → cyclo[C(CH)CHCHCHCH]* + H*", "times": "2", "values": "as above"}, {"step": "cyclo[C(CH)CHCHCHCH]* → cyclo[C(C)CHCHCHCH]* + H*", "times": "2", "values": "as above"}, {"step": "cyclo[C(C)CHCHCHCH]* → cyclo[C(C)CCHCHCH]* + H*", "times": "2", "values": "as above"}, {"step": "cyclo[C(C)CCHCHCH]* → CCHCHCHCC*", "times": "2", "values": "as above"}, {"step": "CCHCHCHCC* → CCHCHCHC* + C*", "times": "2", "values": "as above"}, {"step": "C* + H* → CH*", "times": "1/2", "rev-vdW-DF2": [-0.05, 0.79, 4.9, 6.4, 7.5], "r²SCAN+rVV10": [0.04, 0.86, 4.2, 5.8, 7.0], "optB88-vdW": [-0.11, 0.79, 5.0, 6.4, 7.5], "RPBE": [-0.12, 0.78, 5.1, 6.6, 7.6], "bonds_at_the_saddle": "C–H 1.62 Å", "log10_prefactor": 13.4}, {"step": "CH* + C* → CHC*", "times": "1/2", "rev-vdW-DF2": [0.3, 1.35, -1.4, 1.1, 2.9], "r²SCAN+rVV10": [0.41, 1.48, -2.8, 0.0, 1.9], "optB88-vdW": [0.32, 1.36, -1.5, 1.1, 2.8], "RPBE": [0.26, 1.31, -0.9, 1.5, 3.2], "bonds_at_the_saddle": "C–C 2.12 Å", "log10_prefactor": 13.0}, {"step": "CHC* + C* → CCHC*", "times": "1/2", "rev-vdW-DF2": [0.33, 1.23, 0.0, 2.3, 3.9], "r²SCAN+rVV10": [0.47, 1.34, -1.1, 1.4, 3.1], "optB88-vdW": [0.3, 1.25, -0.1, 2.2, 3.8], "RPBE": [0.27, 1.23, 0.1, 2.3, 3.9], "bonds_at_the_saddle": "C–C 1.90 Å", "log10_prefactor": 13.1}, {"step": "CCHC* + H* → CHCHC*", "times": "1/2", "values": "as above"}, {"step": "CHCHC* + C* → CCHCHC*", "times": "1/2", "values": "as above"}, {"step": "2 H* → H2*, with no saddle by assumption", "times": "7/2", "values": "as above"}, {"step": "H2* → H2(g)", "times": "7/2", "values": "as above"}, {"step": "Ru* → Ru(s)", "values": "as above"}]}, "by_thermodynamics": {"about": "Each reactant's most favourable overall reaction by itself or with the film, whatever its rate, among the calculated solids and this network's gases, by rev-vdW-DF2's free energy at 300 °C.", "Ru(MeCp)2": {"reaction": "Ru(MeCp)2(g) → Ru(s) + 17/2 C(s) + 7/2 CH4(g)", "electronic energy, and free energy at 200, 300 and 400 °C with each gas at 1 bar, in eV": {"rev-vdW-DF2": [-4.5, -6.02, -6.3, -6.57], "r²SCAN+rVV10": [-4.58, -6.1, -6.38, -6.65], "optB88-vdW": [-4.69, -6.21, -6.49, -6.76], "RPBE": [-3.43, -4.95, -5.23, -5.5]}, "agreement": "The functionals agree on the sign at 300 °C, where they differ by up to 1.26 eV, or 21% of its mean size."}, "O3": {"reaction": "3/2 Ru(s) + O3(g) → 3/2 RuO2(s)", "electronic energy, and free energy at 200, 300 and 400 °C with each gas at 1 bar, in eV": {"rev-vdW-DF2": [-6.59, -5.51, -5.3, -5.09], "r²SCAN+rVV10": [-7.4, -6.32, -6.11, -5.9], "optB88-vdW": [-7.05, -5.96, -5.75, -5.54], "RPBE": [-5.23, -4.15, -3.94, -3.73]}, "agreement": "The functionals agree on the sign at 300 °C, where they differ by up to 2.17 eV, or 41% of its mean size."}}, "decomposition_in_the_gas": {"method": "Single points in Gaussian bases in our DFT code, on PBE0-D3(BJ) structures, for the single steps that a search with the learned potential OrbMol-v2 found likeliest. Saddles have transition-state theory's rates, and bonds that break without one a ceiling, from rejoining at every collision. The rates are for 10 Pa of the vapour in 100 Pa of N2, and are forward ones alone, so less is lost where the products rejoin. Surfaces, chains and routes of several steps aren't counted, and can be far faster. Against 5 measured rates of silanes' and aluminium alkyls' eliminations at high pressure, the rates were off by a mean factor of 18.1 in ωB97M-V, 19.8 in PBE0-D3(BJ) and 86.0 in r²SCAN-D4. As free-energy barriers, in ωB97M-V, 8 differences between them of over 0.2 eV (0.68 on average) were 29% off, and 100% had the right sign. So ωB97M-V missed our pass mark (tenfold, with differences under 50% off and 85% right in sign). No transition metal's rate was checked, nor the slowing at low pressure. These rates aren't in the simulation.", "Ru(MeCp)2": {"fastest_at_400_°C": "Ru(MeCp)2 → Ru(cyclo[C(CH2)CHCHCHCH])(MeCp) + H", "log10 of a ceiling on the calculated channels' forward rate per second at 200, 300 and 400 °C": {"ωB97M-V": [-26.0, -18.5, -13.2], "PBE0-D3(BJ)": [-24.1, -16.9, -11.9], "r²SCAN-D4": [-22.9, -16.0, -11.0], "ωB97M(2)": [-25.9, -18.4, -13.2], "CCSD(T)": [-25.8, -18.4, -13.1]}}, "O3": {"fastest_at_400_°C": "O3 → O2 + O", "log10 of a ceiling on the calculated channels' forward rate per second at 200, 300 and 400 °C": {"ωB97M-V": [0.5, 1.8, 2.7], "PBE0-D3(BJ)": [0.5, 1.8, 2.7], "r²SCAN-D4": [-1.4, 0.2, 1.4], "ωB97M(2)": [0.3, 1.6, 2.5], "CCSD(T)": [-1.6, 0.1, 1.3]}}}}, "simulated_growth": {"about": "Simulated every 25 °C. Growth is the metal's atoms a nm² in the last cycle, and counts from 0.15. It's unlimited, as in chemical vapour deposition, if it's over 30 or if a dose of the precursor by itself still deposits over a quarter as much after 200 to 1,900 s of it, on the shared steps, which lack any traps or routes that this cycle's add. That deposit may then still be changing, by tenfold or more. What one reactant deposits otherwise is named at about that share, and etching is a net loss of the metal. Such rates assume an endless supply of gas. Self-limited growth needn't be saturated, since the cycle may clear the residues that stop a reactant by itself. A window is where growth is self-limited, the metal's share of the deposit is within 9 at.% of the film's, the precursor doesn't go on depositing with its residues, and no foreign solid is named. One is named only if it's favoured at the end of every dose (in unlimited growth, of the precursor's), among the elements and the incomplete set of compounds, nearly all binary, that were calculated. The face also has to hold over one atom a nm² of each of its foreign elements, even if only in whole ligands, so a solid may be favoured within a window too. Of several, the one that gains most for each of its atoms is named, though another may be more stable. All four functionals put every checked deposition from a halide, a carbonyl or RuO4 too far uphill, by about half of its enthalpy's mean size, so a lack of growth, or etching, may be false even where they agree.", "doubt": "The precursor's carbon has no sink in the model's main runs, so any that stays shuts the face, and limits the growth by assumption. A lack of deposition by the precursor alone, or a window's upper end, is therefore no sign that it's stable. In the other limit, if its carbon can also become graphite with no barrier, which may be too easy, the precursor alone first goes on depositing at 375 °C in rev-vdW-DF2. Only bare C atoms and chains become graphite, so any other fragments can jam the face, and delay that by over 100 K. Up to 400 °C the film is etched as RuO4 in only some functionals (350 to 400 °C in RPBE), so that may be their error. Whether rev-vdW-DF2 has a window rests on which adsorbates are assumed to crowd each other.", "rev-vdW-DF2": {"outcomes": {"50 to 225 °C": "no growth of Ru, with solid RuO2 favoured", "250 to 275 °C": "self-limited growth, with solid RuO2 favoured", "300 to 650 °C": "self-limited growth"}, "°C": [100, 150, 200, 250, 300, 350, 400], "Ru in a cycle": [0, 0, 0, 1.5, 1.6, 1.7, 1.9], "Ru from the precursor alone, with no sink for its carbon": [0, 0, 0, 0, 0, 0, 0], "Ru from the precursor alone, if its residues can form solids, and its carbon graphite, with no barrier": [0, 0, 0, 0, 0, 0, 1.8], "C left in broken ligands by its first dose": [16, 17, 18, 18, 18, 18, 18], "at_225_°C_where_the_cycles_give_no_growth": {"left_on_each_nm2": {"O*": 16, "RuO(MeCp)*": 2.6}, "most_limiting_step": "The face is still slowly filling with C, of which the doses remove less than they bring."}}, "r²SCAN+rVV10": {"outcomes": {"50 to 250 °C": "no growth of Ru, with solid RuO2 favoured", "275 to 325 °C": "self-limited growth, with solid RuO2 favoured", "350 to 650 °C": "self-limited growth"}, "°C": [100, 150, 200, 250, 300, 350, 400], "Ru in a cycle": [0, 0, 0, 0, 1.5, 1.6, 1.7], "Ru from the precursor alone, with no sink for its carbon": [0, 0, 0, 0, 0, 0, 0], "Ru from the precursor alone, if its residues can form solids, and its carbon graphite, with no barrier": [0, 0.013, 0, 0, 0, 0, 0], "C left in broken ligands by its first dose": [18, 18, 17, 18, 18, 18, 18], "at_250_°C_where_the_cycles_give_no_growth": {"left_on_each_nm2": {"O*": 16, "RuO(MeCp)*": 2.7}, "most_limiting_step": "The face is still slowly filling with C, of which the doses remove less than they bring."}}, "optB88-vdW": {"outcomes": {"50 to 250 °C": "no growth of Ru, with solid RuO2 favoured", "275 to 300 °C": "self-limited growth, with solid RuO2 favoured", "325 to 650 °C": "self-limited growth"}, "°C": [100, 150, 200, 250, 300, 350, 400], "Ru in a cycle": [0, 0, 0, 0, 1.6, 1.7, 1.8], "Ru from the precursor alone, with no sink for its carbon": [0, 0, 0, 0, 0, 0, 0], "Ru from the precursor alone, if its residues can form solids, and its carbon graphite, with no barrier": [0, 0, 0, 0, 0, 0, 2.2], "C left in broken ligands by its first dose": [16, 16, 17, 18, 18, 18, 17], "at_250_°C_where_the_cycles_give_no_growth": {"left_on_each_nm2": {"O*": 16, "RuO(MeCp)*": 2.7}, "most_limiting_step": "Ru(MeCp)* → Ru(cyclo[C(CH2)CHCHCHCH])* + H*, in the dose and purge of Ru(MeCp)2. Its barrier on the bare face is 0.87 eV. Made ten times faster both ways, it raises the growth a few cycles later from 1.6e-06 to 1.4e-05, the most of 1 tried that pile up no residue. Over the last 20 of 200 more cycles the mean growth is 1.4e-05 with that haste, and 1.6e-06 without."}}, "RPBE": {"outcomes": {"50 to 325 °C": "no growth of Ru, with solid RuO2 favoured", "350 to 650 °C": "etching"}, "°C": [100, 150, 200, 250, 300, 350, 400], "Ru in a cycle": [0, 0, 0, 0, 0, -1.0, -1.1], "Ru from the precursor alone, with no sink for its carbon": [0, 0, 0, 0, 0, 0, 0], "Ru from the precursor alone, if its residues can form solids, and its carbon graphite, with no barrier": [0, 0, 0, 0, 0, 0, 0], "C left in broken ligands by its first dose": [0, 0, 0, 0, 0, 0, 0], "at_325_°C_where_the_cycles_give_no_growth": {"left_on_each_nm2": {"O*": 14}}}, "rev-vdW-DF2, if every adsorbate crowds every other": {"50 to 175 °C": "no growth of Ru, with solid RuO2 favoured", "200 to 250 °C": "no growth of Ru", "275 to 400 °C": "no growth of Ru, with solid C favoured", "425 °C": "self-limited growth, with solid C favoured", "450 °C": "no growth of Ru, with solid C favoured", "475 to 550 °C": "self-limited growth, with solid C favoured", "575 to 650 °C": "etching"}}, "one_simulated_cycle": {"about": "Cycle 3 of rev-vdW-DF2's simulation at 350 °C, on each nm². Only the largest amounts are given.", "doses": [{"dose": "Ru(MeCp)2", "gases_given_off_less_taken_up": {"H2(g)": 7.9, "CO2(g)": 3.6, "Ru(MeCp)2(g)": -1.7, "CO(g)": 1.1, "H2O(g)": 0.27}, "left_after_its_purge": {"O*": 7.1, "CCHCHC*": 3.3, "C*": 0.53, "CCHC*": 0.31, "CCHCCHC*": 0.14, "CCHCHCHC*": 0.054}}, {"dose": "O3", "gases_given_off_less_taken_up": {"O2(g)": 23000000, "O3(g)": -15000000, "CO2(g)": 16, "H2(g)": 3.3, "H2O(g)": 0.42}, "left_after_its_purge": {"O*": 16}}]}, "simulated_window_up_to_400_°C": {"rev-vdW-DF2": "300 to 400 °C", "r²SCAN+rVV10": "350 to 400 °C", "optB88-vdW": "325 to 400 °C", "RPBE": "none", "agreement": "The functionals disagree on whether there is one.", "rev-vdW-DF2, if every adsorbate crowds every other": "none", "what the precursor's own deposition leaves of each window if its carbon can also become graphite with no barrier": {"rev-vdW-DF2": "300 to 350 °C", "r²SCAN+rVV10": "350 to 400 °C", "optB88-vdW": "325 to 350 °C"}, "caveat": "Within rev-vdW-DF2's window, a long dose of the precursor by itself favours solid C. It might go on decomposing on that solid, which the model can't show, so a real window may end far lower.", "solids_within_a_cycle": "At 350 °C rev-vdW-DF2 favours solid C after Ru(MeCp)2, by 0.68 eV an atom; and RuO2 after O3, by 0.77 eV an atom. The model keeps such atoms on top, for another dose to remove, so a real film may be less pure, or that solid.", "self-limited growth, without the window's other conditions": {"rev-vdW-DF2": "250 to 400 °C", "r²SCAN+rVV10": "275 to 400 °C", "optB88-vdW": "275 to 400 °C", "RPBE": "none"}}}